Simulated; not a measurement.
{"formula": "Li3HoEr2Se6", "space_group": "C2/m", "property": "electric field gradients and quadrupole couplings", "method": {"name": "r²SCAN", "program": "our DFT code", "known_error": "In our tests on 74 crystals, 83 quadrupole couplings of various elements lay typically 10% from the measured ones, and within 25% four times in five, though small ones can be far off."}, "notes": ["The gradients are for atoms at rest. Vzz is the tensor's principal value of largest size. A coupling is the size of eQVzz/h, for the isotope's tabulated quadrupole moment Q (Stone, IAEA, INDC(NDS)-0833, 2021). A site's number counts its element's sites in the structure's order.", "Any hyperfine field from the 4f moments of Ho and Er is left out.", "The remaining notes are on the crystal's structure and ground state.", "Ho and Er are calculated as trivalent, with their 4f electrons held in the core, so those moments and levels are left out. Their PAW files are pslibrary's, regenerated with an added f projector that was set by agreement with VASP.", "The gap in r²SCAN is usually too narrow, but the 4f levels that are left out, above all Pr's and Tb's, can really lie inside a wide gap, and make the real one narrower still."], "values": {"sites": {"Li1": {"Vzz_1e21_V_per_m2": 0.01, "asymmetry": 0.32, "Vzz_axis": "at 64° to its shortest bond (to Se)", "isotope": "7Li", "quadrupole_coupling_size_MHz": 0.0097, "highest_NQR_line_MHz": 0.005}, "Li2": {"Vzz_1e21_V_per_m2": 0.01, "asymmetry": 0.11, "Vzz_axis": "at 57° to its shortest bond (to Se)", "isotope": "7Li", "quadrupole_coupling_size_MHz": 0.0099, "highest_NQR_line_MHz": 0.005}, "Ho": {"Vzz_1e21_V_per_m2": null}, "Er": {"Vzz_1e21_V_per_m2": null}, "Se1": {"Vzz_1e21_V_per_m2": -0.34, "asymmetry": 0.36}, "Se2": {"Vzz_1e21_V_per_m2": -0.35, "asymmetry": 0.37}}}, "structure": {"cell": {"a": 6.97, "b": 12.071, "c": 6.881, "beta": 109.73}, "sites": [["Li", "2a", 0, 0, 0], ["Li", "4g", 0, 0.3336, 0], ["Ho", "2d", 0, 0.5, 0.5], ["Er", "4h", 0, 0.1667, 0.5], ["Se", "4i", 0.2488, 0, 0.7498], ["Se", "8j", 0.2495, 0.1672, 0.2503]], "relaxed_in": "r²SCAN", "starting_structure": "a calculated one from the Alexandria database"}, "ground_state": {"method": "r²SCAN", "program": "our DFT code", "energy_above_hull_meV_per_atom": 0, "magnetic_order_without_4f_moments": "none"}, "notes_on_the_results": {"notes": ["In 10²¹ V/m², Vzz comes out as +0.89 (asymmetry 0.10) at Ho and +0.61 (asymmetry 0.07) at Er. That isn't given as a value, since the 4f electrons are frozen as a round shell, which leaves out their own gradient."]}, "run_times": {"this_property": ["Our DFT code, r²SCAN single point with electric field gradients (12 atoms, 135 k-points): 13 s on 4 vCPUs (AMD EPYC)."]}}